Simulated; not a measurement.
{"material": "NbNiSi", "space_group": "Pnma (62)", "method": "Plane-wave PAW DFT in our DFT code, on a perfect, fully ordered crystal, which may really be disordered, or stable only at another pressure or temperature. The main method, r²SCAN, relaxed it at 0 K within its space group, and searched its primitive cell for a lower electronic or magnetic state. Its Fermi surface is in r²SCAN, PBEsol, LAK (the meta-GGA of Lebeda, Aschebrock and Kümmel), HSE06 and r²SCAN with spin–orbit coupling, all from that structure and any moments, with no further search. Spin–orbit coupling is left out unless it's named. The interpolated bands were cut into sheets at a row of energies, for a thermal mean at 295 K, and Chambers's formula was summed over the electrons' semiclassical orbits on them, without magnetic breakdown. Except in any section on phonons, the scattering isn't calculated. Every state is assumed to have either the same mean free path λ or the same relaxation time, whose size then cancels from the weak-field Hall coefficient. In HSE06 and r²SCAN with spin–orbit coupling the sheets are the program's coarser ones, since the run with the usual ones failed. The Hall tensors for assumed scattering in HSE06 and r²SCAN with spin–orbit coupling, at 295 K, and any bands' parts of them, come instead from further runs, in which our own code summed the weak-field limit of Chambers's formula over the sheets' triangles, with no orbits. Those sheets were cut at the usual accuracy, though in HSE06 without the program's optional refinement.", "definitions": "The Hall tensor R is that of E = (R B) × J, and is negative for electrons. Its mean is a third of its trace. The Hall density is 1/|eR|, from that mean, and counts the carriers only for a single round pocket. ρλ is the resistivity times an equal path, and its mean is that of the mean conductivity. The Hall mobility is the size of the mean R over the mean resistivity, so in an anisotropic metal it mixes directions. It's left out where the anisotropy is extreme, or puts it above the mobility for every choice of axes. The ballistic conductance is per area of the named plane. x lies along a, y in the plane of a and b, and z at right angles to both.", "tests": "Our tests, as shares of a Hall tensor's largest component (or of 0.5e-10 m³/C, if that is more), for assumed scattering: in the main method, finer meshes and sheets moved about 4,000 metals' tensors at 0 K by a median 0.3%, about one in 100 by over 10%, and the worst by 56%. Our own sum over the triangles stands in for the orbits where the usual sheets failed, where ρλ differs over tenfold between directions, or where the tensors at 0 and 295 K lie very far apart. In PBEsol, VASP with BoltzTraP2 repeated 131 cells of up to 8 atoms within a median 2.5% for equal paths and 5% for equal times, though a tenth were over about 20% off, and the worst 73%. The finer settings moved the mean transverse magnetoresistance at 100 T nm by a median 0.3% of itself and up to 20%, where it's over 0.001%. HSE06's k-mesh is twice as coarse as the others', and neither it nor the phonons' meshes were tested.", "lab_check": "Our Hall coefficients missed their lab check, which was fixed beforehand for equal paths. In 15 nonmagnetic compounds at room temperature, two of them silicides and none an aluminide, the main method's differed from the measured ones by a median 59%, with one sign wrong, and 5 of 14 elements' signs were wrong too. For equal times the compounds' differed by 57%, with no sign wrong. With the phonons' own scattering they differed by 39%, with no sign wrong, in the 14 that gave a value. Most of the measurements are of films or were read off figures, and three doubtful ones were left out. Other studies of three of our worst misses, which we looked for only afterwards, differ from those used by up to tenfold and lie nearer to ours, so these figures may overstate our errors up to twofold.", "series": ["Crystals in Pnma with 4 Ni, 4 Si and 4 X in the primitive cell: Hall coefficients", "Crystals in Pnma with 4 Nb, 4 Si and 4 X in the primitive cell: Hall coefficients", "Crystals in Pnma with 4 Nb, 4 Ni and 4 X in the primitive cell: Hall coefficients"], "doubts": ["Some of these results are doubtful; see the notes after them."], "with_the_phonons'_scattering": "Its phonons weren't calculated, so its stability is unchecked too.", "Hall_coefficient_at_295_K_for_assumed_scattering_1e-10_m3_C": {"r²SCAN": {"equal_mean_free_paths": {"field along a": 0.883, "field along b": -1.84, "field along c": -3.96, "mean": -1.64}, "equal_relaxation_times": {"field along a": -5.2, "field along b": -2.52, "field along c": -5.76, "mean": -4.5}}, "PBEsol": {"equal_mean_free_paths": {"field along a": 1.84, "field along b": -2.01, "field along c": -4.27, "mean": -1.48}, "equal_relaxation_times": {"field along a": -3.56, "field along b": -2.11, "field along c": -5.81, "mean": -3.83}}, "LAK": {"equal_mean_free_paths": {"field along a": 0.103, "field along b": -1.87, "field along c": -3.74, "mean": -1.83}, "equal_relaxation_times": {"field along a": -6.28, "field along b": -2.94, "field along c": -5.59, "mean": -4.94}}, "HSE06": {"equal_mean_free_paths": {"field along a": -2.05, "field along b": -0.9, "field along c": -3.34, "mean": -2.1}, "equal_relaxation_times": {"field along a": -8.38, "field along b": -2.17, "field along c": -6.17, "mean": -5.57}}, "r²SCAN with spin–orbit coupling": {"equal_mean_free_paths": {"field along a": 1.06, "field along b": -1.8, "field along c": -4.09, "mean": -1.61}, "equal_relaxation_times": {"field along a": -4.95, "field along b": -2.08, "field along c": -5.79, "mean": -4.27}}}, "its_mean_for_equal_paths": {"sign": "All 5 methods with a value have it negative, though they share that assumption.", "range_across_methods_1e-10_m3_C": 0.62, "as_percent_of_their_mean_size": 36.0}, "from_that_mean": {"r²SCAN": {"sign": "as of electrons", "Hall_density_1e22_per_cm3": 3.8, "Hall_density_per_atom": 0.509, "Hall_mobility_for_each_nm_of_path_cm2_V_s": 0.918}, "PBEsol": {"sign": "as of electrons", "Hall_density_1e22_per_cm3": 4.22, "Hall_density_per_atom": 0.565, "Hall_mobility_for_each_nm_of_path_cm2_V_s": 0.837}, "LAK": {"sign": "as of electrons", "Hall_density_1e22_per_cm3": 3.4, "Hall_density_per_atom": 0.456, "Hall_mobility_for_each_nm_of_path_cm2_V_s": 1.01}, "HSE06": {"sign": "as of electrons", "Hall_density_1e22_per_cm3": 2.98, "Hall_density_per_atom": 0.398, "Hall_mobility_for_each_nm_of_path_cm2_V_s": 1.1}, "r²SCAN with spin–orbit coupling": {"sign": "as of electrons", "Hall_density_1e22_per_cm3": 3.88, "Hall_density_per_atom": 0.519, "Hall_mobility_for_each_nm_of_path_cm2_V_s": 0.887}}, "by_band_in_r²SCAN_for_equal_paths": {"about": "The bands near the Fermi level, upwards in energy, but for those with next to no part. Two that a screw axis sticks together on a face of the zone count as one.", "bands": [{"percent_of_the_conductivity": 45.6, "part_of_the_mean_Hall_coefficient_1e-10_m3_C": 4.91}, {"percent_of_the_conductivity": 54.4, "part_of_the_mean_Hall_coefficient_1e-10_m3_C": -6.55}]}, "magnetoresistance": {"about": "The rise of the resistivity in a field, in % and to no finer than 0.001, for equal paths. It depends only on the field times the path. A mean is over fields and currents along x, y and z. These values have no lab check.", "transverse_mean": {"r²SCAN": {"100 T nm": 2.4, "1000 T nm": 54.0}, "PBEsol": {"100 T nm": 2.4, "1000 T nm": 52.0}, "LAK": {"100 T nm": 2.5, "1000 T nm": 56.0}, "HSE06": {"100 T nm": 2.7, "1000 T nm": 54.0}, "r²SCAN with spin–orbit coupling": {"100 T nm": 3.4, "1000 T nm": 70.0}}, "longitudinal_mean": {"r²SCAN": {"100 T nm": 1.5, "1000 T nm": 28.0}, "PBEsol": {"100 T nm": 1.4, "1000 T nm": 26.0}, "LAK": {"100 T nm": 1.6, "1000 T nm": 30.0}, "HSE06": {"100 T nm": 1.8, "1000 T nm": 29.0}, "r²SCAN with spin–orbit coupling": {"100 T nm": 1.4, "1000 T nm": 21.0}}, "in_r²SCAN_at_100_T_nm": {"field along x": {"current along x": 1.1, "current along y": 2.9, "current along z": 1.9}, "field along y": {"current along x": 3.2, "current along y": 2.5, "current along z": 2.7}, "field along z": {"current along x": 1.8, "current along y": 2.2, "current along z": 1.0}}}, "Fermi_surface": {"r²SCAN": {"rho_lambda_1e-16_ohm_m2": {"along a": 13.5, "along b": 24.8, "along c": 18.8, "mean": 17.9}, "mean_speed_1e5_m_s": 2.56, "ballistic_conductance_1e15_S_m2": {"(001)": 0.402, "(100)": 0.506, "(010)": 0.345, "(110)": 0.38, "(101)": 0.464, "(011)": 0.365, "(111)": 0.392}}, "PBEsol": {"rho_lambda_1e-16_ohm_m2": {"along a": 13.5, "along b": 23.4, "along c": 18.9, "mean": 17.7}, "mean_speed_1e5_m_s": 2.46, "ballistic_conductance_1e15_S_m2": {"(001)": 0.399, "(100)": 0.505, "(010)": 0.359, "(110)": 0.391, "(101)": 0.466, "(011)": 0.374, "(111)": 0.4}}, "LAK": {"rho_lambda_1e-16_ohm_m2": {"along a": 13.8, "along b": 25.5, "along c": 18.6, "mean": 18.1}, "mean_speed_1e5_m_s": 2.54, "ballistic_conductance_1e15_S_m2": {"(001)": 0.405, "(100)": 0.497, "(010)": 0.337, "(110)": 0.372, "(101)": 0.458, "(011)": 0.359, "(111)": 0.386}}, "HSE06": {"rho_lambda_1e-16_ohm_m2": {"along a": 13.7, "along b": 28.7, "along c": 20.1, "mean": 19.0}, "mean_speed_1e5_m_s": 3.35, "ballistic_conductance_1e15_S_m2": {"(001)": 0.378, "(100)": 0.49, "(010)": 0.306, "(110)": 0.348, "(101)": 0.445, "(011)": 0.334, "(111)": 0.362}}, "r²SCAN with spin–orbit coupling": {"rho_lambda_1e-16_ohm_m2": {"along a": 13.7, "along b": 25.1, "along c": 19.1, "mean": 18.2}, "mean_speed_1e5_m_s": 2.5, "ballistic_conductance_1e15_S_m2": {"(001)": 0.394, "(100)": 0.497, "(010)": 0.338, "(110)": 0.375, "(101)": 0.457, "(011)": 0.359, "(111)": 0.387}}}, "at_0_K": {"Hall_coefficient_1e-10_m3_C": {"r²SCAN": {"equal_mean_free_paths": {"field along a": 1.83, "field along b": -2.84, "field along c": -5.0, "mean": -2.0}, "equal_relaxation_times": {"field along a": -5.66, "field along b": -3.94, "field along c": -7.22, "mean": -5.61}}}, "largest_change_of_a_component_with_finer_meshes_and_sheets_in_r²SCAN": {"equal_mean_free_paths": {"1e-10_m3_C": 0.011, "percent_of_the_largest_component": 0.2}, "equal_relaxation_times": {"1e-10_m3_C": 0.031, "percent_of_the_largest_component": 0.4}}}, "copper_calculated_likewise": {"Hall_coefficient_at_295_K_1e-10_m3_C": {"with_the_phonons'_scattering": {"r²SCAN": -0.399, "PBEsol": -0.389, "RPBE": -0.477}, "equal_mean_free_paths": {"r²SCAN": -0.357, "PBEsol": -0.358, "LAK": -0.35, "HSE06": -0.375}, "equal_relaxation_times": {"r²SCAN": -0.452, "PBEsol": -0.453, "LAK": -0.444, "HSE06": -0.472}}, "transverse_magnetoresistance_at_100_T_nm_percent": {"r²SCAN": 0.027, "PBEsol": 0.027, "LAK": 0.027, "HSE06": 0.028}}, "structure_in_r²SCAN": {"conventional_cell": {"lengths_A": [6.2154, 3.6661, 7.052], "angles_deg": [90.0, 90.0, 90.0]}, "primitive_vectors_A": [[6.2154, 0.0, 0.0], [0.0, 3.6661, 0.0], [0.0, 0.0, 7.052]], "fractional_sites": [["Nb", 0.0187, 0.25, 0.1759], ["Nb", 0.4813, 0.75, 0.6759], ["Nb", 0.9813, 0.75, 0.8241], ["Nb", 0.5187, 0.25, 0.3241], ["Ni", 0.152, 0.25, 0.5671], ["Ni", 0.348, 0.75, 0.0671], ["Ni", 0.848, 0.75, 0.4329], ["Ni", 0.652, 0.25, 0.9329], ["Si", 0.281, 0.25, 0.883], ["Si", 0.219, 0.75, 0.383], ["Si", 0.719, 0.75, 0.117], ["Si", 0.781, 0.25, 0.617]]}, "notes_on_the_results": {"doubts": ["In HSE06 the program warned of a possible lower state, with a gap or unpaired spins, though true metals can get that warning too. None was searched for.", "For a field along at least one axis, the Hall coefficient's sign depends on the scattering.", "In r²SCAN its bands' parts of the mean Hall coefficient for equal paths nearly cancel, so unequal scattering could change even its sign."]}, "run_times": ["r²SCAN relaxation of the crystal, with a search for lower electronic states, in our DFT code (12 atoms): 206 s on 32 vCPUs (Intel Xeon).", "r²SCAN Fermi sheets at 295 K, with their orbits in a magnetic field, in our DFT code (12 atoms): 731 s on 16 vCPUs (Intel Xeon).", "r²SCAN Fermi sheets at 0 K, with their orbits in a magnetic field, in our DFT code, 2 runs (12 atoms): 38 to 117 s each on 16 vCPUs (AMD EPYC, AMD EPYC 9755).", "PBEsol Fermi sheets at 295 K, with their orbits in a magnetic field, in our DFT code (12 atoms): 244 s on 16 vCPUs (AMD EPYC).", "LAK Fermi sheets at 295 K, with their orbits in a magnetic field, in our DFT code (12 atoms): 276 s on 16 vCPUs (AMD EPYC).", "HSE06 Fermi sheets at 295 K, with their orbits in a magnetic field, in our DFT code, in which at least one calculation stopped for want of memory: 372 s on 16 vCPUs (AMD EPYC 9755).", "HSE06 Fermi sheets at 295 K, with their orbits in a magnetic field, in our DFT code (12 atoms): 174 s on 16 vCPUs (Intel Xeon).", "r²SCAN with spin–orbit coupling Fermi sheets at 295 K, with their orbits in a magnetic field, in our DFT code, in which at least one calculation stopped for want of memory: 505 s on 16 vCPUs (AMD EPYC 9755).", "r²SCAN with spin–orbit coupling Fermi sheets at 295 K, with their orbits in a magnetic field, in our DFT code (12 atoms): 270 s on 16 vCPUs (Intel Xeon).", "HSE06 Fermi sheets at 295 K, for the sum over their triangles, in our DFT code (12 atoms): 90 s on 16 vCPUs (AMD EPYC).", "r²SCAN with spin–orbit coupling Fermi sheets at 295 K, for the sum over their triangles, in our DFT code, 2 runs (12 atoms): 153 to 1,084 s each on 16 vCPUs (AMD EPYC, Intel Xeon)."]}